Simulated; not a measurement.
{"formula": "Sr5V3O13", "space_group": "P6_3/m", "property": "surface energy and band edges", "of": {"face": "(1 0 -1 1)", "termination": "half a plane of O, with half a plane of Sr at 0.49 Å, O at 0.91 Å, half a plane of O at 1.00 Å and SrVO at 1.40 Å beneath it as cut"}, "method": {"name": "r²SCAN on a slab, with HSE06 for the band edges that are marked so", "program": "dft", "known_error": "Magnets with a gap are untested, and on ten faces of other crystals ionisation energies were on average 0.8 eV too low in r²SCAN and 0.4 eV off in HSE06, and up to 1.7 and 1.1 too low."}, "notes": ["Those differ slightly, which adds to the error of any difference between the runs, and can by itself fail a check.", "The slab was started in the crystal's magnetic order, and no other was tried at the face.", "The band edges are the crystal's own, and leave out the face's states in the gap.", "The moments are sizes, for each element's outermost atoms, however deep those lie. Each is within a sphere whose radius is about 0.4 of its atom's shortest bond, so a change in that bond at the face changes the value by that alone.", "The cut isn't flat, but goes round some atoms.", "The cut breaks 15.6 Sr–O (2.51 to 2.81 Å) bonds per nm², for the two new faces together.", "The slab's atoms weren't shaken in DFT, so any distortion that orders the orbitals at the face may have been missed. In our tests with a U on six faces whose ions have a choice of orbitals, shaking lowered two surface energies, by 12 and 23%.", "The slab is bare and stoichiometric. A learned potential (PET-OMat) chose its cut and starting positions, from which r²SCAN relaxed it, with its middle held. A reconstruction may have been missed.", "The remaining notes are on the crystal's structure and ground state.", "Where the moments lie on non-metals, the gap in r²SCAN can be far narrower than a hybrid functional's.", "r²SCAN can choose the wrong magnetic order, or give one to a crystal that really has none."], "caution": "Some of these results are doubtful; see the notes after them.", "values": {"surface_energy_J_per_m2": 0.69, "ionisation_energy_eV": 6.25, "electron_affinity_eV": 4.33, "ionisation_energy_hse06_eV": 7.02, "electron_affinity_hse06_eV": 3.54, "gap_at_face_eV": 1.65, "filled_surface_states_above_valence_top_eV": 0.28, "tensile_surface_stress_averaged_over_directions_N_per_m": 0.0, "outer_atoms_move_out_from_slab_middle_A": {"O": -0.05}, "moment_within_spheres_of_topmost_atoms_μB": {"O": 0.0}, "their_moment_within_spheres_in_the_crystal_μB": {"O": 0.0}}, "structure": {"cell": {"a": 10.072, "c": 7.426}, "sites": [["Sr", "4f", "1/3", "2/3", 0.0014], ["Sr", "6h", 0.0097, 0.2561, 0.25], ["V", "6h", 0.3996, 0.3665, 0.25], ["O", "2a", 0, 0, 0.25], ["O", "6h", 0.1625, 0.6787, 0.25], ["O", "6h", 0.5327, 0.1292, 0.25], ["O", "12i", 0.094, 0.3433, 0.5669]], "relaxed_in": "r²SCAN", "starting_structure": "a calculated one from the Alexandria database", "slab": {"atoms": 126, "thickness_A": 17.0, "surface_cell": {"a": 10.07, "b": 12.51, "gamma": 66.3}}}, "ground_state": {"method": "r²SCAN", "program": "dft", "energy_above_hull_meV_per_atom": 20, "magnetic_order": "antiferromagnetic"}, "notes_on_the_results": {"notes": ["Relaxing forms new Sr–O bonds of 2.55 Å in place of severed ones.", "It moves O atoms by up to 1.5 Å, so the values are of a face that has rearranged, and may no longer end as it was cut."]}, "run_times": {"this_property": ["The learned potential PET-OMat, first guess at the structure, which DFT may not use (42 atoms): 9 s on 4 vCPUs (Intel Xeon).", "The learned potential PET-OMat, screening and relaxations of candidate slabs, 5 runs: from 11 s (at most 96 atoms) to 29 min (at most 200 atoms, 9 faces) on 16 vCPUs (AMD EPYC), summing to 53 min.", "r²SCAN relaxation in a fixed cell, 4 runs (spin-polarised, cell with vacuum): from 92 s (84 atoms, 4 k-points, 7 steps) to 6.5 min (126 atoms, 4 k-points, 10 steps) on 16 vCPUs (AMD EPYC), summing to 14 min.", "r²SCAN relaxation in a fixed cell (126 atoms, 4 k-points, spin-polarised, cell with vacuum, 13 steps): 94 min on 16 vCPUs (AMD EPYC).", "r²SCAN single point, 2 runs (spin-polarised): 4 s (42 atoms, 81 k-points) and 17 s (126 atoms, 9 k-points, cell with vacuum) on one H100 GPU.", "r²SCAN single point, 3 runs (spin-polarised): from 92 s (84 atoms, 4 k-points, cell with vacuum) to 3.7 min (84 atoms, 36 k-points, cell with vacuum) on 16 vCPUs (AMD EPYC), summing to 7.0 min.", "r²SCAN single point (42 atoms, 20 k-points, spin-polarised): 1.7 min on 4 vCPUs (AMD EPYC).", "r²SCAN relaxation in a fixed cell, 2 runs (4 k-points, spin-polarised, cell with vacuum): 7.0 min (126 atoms, 6 steps) and 47 min (210 atoms, 12 steps) on 16 vCPUs (Intel Xeon).", "r²SCAN single point (210 atoms, 9 k-points, spin-polarised, cell with vacuum): 17 min on 32 vCPUs (Intel Xeon).", "r²SCAN single point, 2 runs (spin-polarised, cell with vacuum): 38 s (84 atoms, 2 k-points) and 4.1 min (126 atoms, 4 k-points) on 16 vCPUs (AMD EPYC).", "r²SCAN single point with band energies (210 atoms, 9 k-points, bands at 14 k-points, spin-polarised, cell with vacuum): 22 min on 32 vCPUs (Intel Xeon).", "r²SCAN single point with band energies, 2 runs (spin-polarised): 15 s (42 atoms, 12 k-points, bands at 1 k-point) and 20 min (126 atoms, 4 k-points, bands at 14 k-points, cell with vacuum) on 16 vCPUs (Intel Xeon).", "HSE06 single point with band energies (42 atoms, 12 k-points, bands at 1 k-point, spin-polarised): 93 s on 32 vCPUs (Intel Xeon).", "HSE06 single point (84 atoms, 2 k-points, spin-polarised, cell with vacuum): 3.1 min on 16 vCPUs (AMD EPYC).", "Together these used 88 vCPU-hours and 21 s of an H100.", "These runs were for 3 cuts of its faces together."]}}